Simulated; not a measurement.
{"formula": "Cs2Ca3F8", "space_group": "C2/m", "property": "refractive index and optical absorption", "method": {"name": "r²SCAN by independent particles, moved to HSE06's gap, without excitons, local fields, phonons or spin–orbit coupling", "program": "dft", "known_error": "In our tests on 54 crystals with direct gaps over 1.2 eV, it missed the refractive index measured below the gap by 3% on average, while Abbe numbers were about a quarter too high, and absorption near the edge was often only half the measured."}, "notes": ["The onsets rest on HSE06's gap, which is too narrow in such halides, and leave out excitons, which lower a real edge and so take back part of that error. In our tests on five, that gap lay from 1.5 eV under the measured edge of absorption to 0.3 above it.", "The remaining notes are on the crystal's structure and ground state.", "The gap of a halide in r²SCAN is typically 25 to 35% too narrow, by our tests."], "structure": {"cell": {"a": 13.833, "b": 7.133, "c": 6.056, "beta": 109.81}, "sites": [["Cs", "4i", 0.2792, 0, 0.8325], ["Ca", "2a", 0, 0, 0], ["Ca", "4h", 0, 0.2572, 0.5], ["F", "4i", 0.0827, 0, 0.3994], ["F", "4i", 0.4018, 0, 0.5231], ["F", "8j", 0.0904, 0.2125, 0.8801]], "relaxed_in": "r²SCAN", "starting_structure": "a calculated one from the Alexandria database"}, "values": {"refractive_index_at_long_wavelengths": 1.41, "electronic_permittivity": 1.99, "refractive_index_at_589_nm": 1.42, "refractive_index_at_589_nm_by_polarisation": {"nearly perpendicular to the bc plane": 1.41, "at 6° from c": 1.42, "along b": 1.42}, "birefringence_at_long_wavelengths": 0.011, "birefringence_at_589_nm": 0.011, "abbe_number": 87, "onset_of_direct_absorption_at_1_per_μm_eV": 8.26, "onset_above_band_gap_eV": 0.2, "onset_of_direct_absorption_at_10_per_μm_eV": 9.84, "direct_absorption_at_589_nm_per_μm": 0, "efficiency_of_an_ideal_solar_cell_0.5_μm_thick_by_direct_absorption_percent": 0.0}, "ground_state": {"method": "r²SCAN", "program": "dft", "energy_above_hull_meV_per_atom": 90, "magnetic_order": "none"}, "notes_on_the_results": {"notes": ["Every transition is moved up by 1.23 eV, which makes the least direct gap 8.16 eV, as in HSE06. The band gap in HSE06 is 8.06 eV, and without phonons nothing is absorbed between the two.", "The transition across r²SCAN's least direct gap, at Γ, is weak: its Kane energy 2|p|²/m is 0.68 eV, as a mean over polarisations. The first transition at that point whose mean Kane energy is 1 eV or more lies 0.09 eV higher.", "Some polarisation reaches 1 per μm at 8.19 eV, and at 8.40 eV all of them do, a spread of 0.21 eV. The first polarisation lies nearly perpendicular to the bc plane and the last perpendicular to the ab plane, 79° apart.", "Up to 15 eV, the mean ε₂, smoothed by 0.1 eV, has peaks of 2.1 at 12.1 eV and 2.3 at 13.7 eV."]}, "run_times": {"this_property": ["HSE06 single point with band energies (13 atoms, 24 k-points, bands at 5 k-points): 33 s on 16 vCPUs (Intel Xeon).", "r²SCAN single point with independent-particle optics (13 atoms, 60 k-points, 129 bands, k·p interpolation between the k-points): 2.2 min on 4 vCPUs (Intel Xeon).", "r²SCAN single point with independent-particle optics (13 atoms, 60 k-points, 1 k-point for the optics, 53 empty bands): 30 s on 4 vCPUs (Intel Xeon).", "Together these used 20 vCPU-minutes."]}}